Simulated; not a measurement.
{"formula": "Ru(NH3)4(HSO3)2", "space_group": "P2_1/c", "property": "Bader charges", "method": {"name": "r²SCAN+rVV10, with Bader's analysis of the density", "program": "our DFT code", "known_error": "In our tests on over 100 crystals, our DFT code's and VASP's mean charges of an element differed by 0.01 e in the median, and by about 0.3 e at most, in perchlorates, where our DFT code's match a calculation with all the electrons."}, "notes": ["Sites are numbered by element in the order of the structure's list, and are given only where an element's atoms differ by 0.05 e or more.", "A Bader charge is not an oxidation state: in a salt it's usually smaller, and in an alloy it also counts how the atoms share the space.", "Our own script averages the atoms' charges, and gives any maximum of the density on a bond between two like atoms of a non-metal or metalloid to those atoms.", "The remaining notes are on the crystal's structure and ground state.", "In a crystal of molecules, the gap in r²SCAN+rVV10 was typically 35 to 45% narrower than by G₀W₀ in our tests."], "values": {"mean_charges_e": {"Ru": 0.95, "O": -1.35, "N": -1.13, "H": 0.46, "S": 2.6}, "charges_of_unlike_sites_e": {"O1": -1.39, "O2": -1.39, "O3": -1.27, "H1": 0.43, "H2": 0.44, "H3": 0.64, "H4": 0.41, "H5": 0.44, "H6": 0.45, "H7": 0.42}, "mean_basin_volumes_Å3": {"Ru": 13.7, "O": 15.8, "N": 13.5, "H": 3.0, "S": 7.8}}, "structure": {"cell": {"a": 6.148, "b": 6.864, "c": 11.573, "beta": 115.68}, "sites": [["Ru", "2a", 0, 0, 0], ["O", "4e", 0.0507, 0.0956, 0.6425], ["O", "4e", 0.2998, 0.7175, 0.3726], ["O", "4e", 0.3217, 0.6103, 0.0575], ["N", "4e", 0.1735, 0.1878, 0.9176], ["N", "4e", 0.3162, 0.0082, 0.1786], ["H", "4e", 0.0906, 0.1814, 0.3845], ["H", "4e", 0.1776, 0.1194, 0.8404], ["H", "4e", 0.2234, 0.5327, 0.0903], ["H", "4e", 0.3299, 0.1367, 0.2251], ["H", "4e", 0.3469, 0.2193, 0.9808], ["H", "4e", 0.3204, 0.5982, 0.7415], ["H", "4e", 0.4711, 0.501, 0.6673], ["S", "4e", 0.1412, 0.7398, 0.9358]], "relaxed_in": "r²SCAN+rVV10", "starting_structure": "a measured one from the Crystallography Open Database"}, "ground_state": {"method": "r²SCAN+rVV10", "program": "our DFT code", "energy_above_hull_meV_per_atom": 64, "magnetic_order": "none"}, "run_times": {"this_property": ["Our DFT code, r²SCAN+rVV10 single point with Bader charges (54 atoms, 90 k-points): 14 s on 16 vCPUs (AMD EPYC)."]}}